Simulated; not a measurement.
{"formula": "LaCe2UO8", "space_group": "Pmmm", "property": "magnetic ground state among collinear orders", "method": {"name": "r²SCAN+U (U = 1 eV on Ce and 1 eV on uranium)", "program": "dft", "known_error": "On oxides and halides of Ce and uranium we have tested it on only two measured magnets, which are too few to give its error."}, "notes": ["The moments are spins alone, and a site's is that within a sphere whose radius is about 0.4 of its atom's shortest bond.", "The values with spin–orbit coupling rest on a further run, with no atom moved and the spins started along c. All the others leave it out. A small change in an actinide's spin doesn't show that the coupling matters little.", "The moments on uranium are the spins alone, without the orbital moment, which opposes the spin and is usually as large or larger. The real moments on uranium, and their order, may be quite different, or they may vanish.", "In our tests on UO₂, CeO₂ and CeF₃, the gap in r²SCAN+U was about 1 to 3 eV too narrow (against the measured gaps in Chen and Kaltsoyannis, J. Phys. Chem. C 126, 11426, 2022; Lukens et al., Chemical Science, 2023; and Itoh et al., Journal of Luminescence, 2009).", "With spin–orbit coupling a gap in r²SCAN+U is usually too narrow, so it needn't be nearer the real one than the gap without."], "caution": "Some of these results are doubtful; see the notes after them.", "values": {"magnetic_order": "antiferromagnetic", "kind_of_order_is_decided_in_this_method": true, "net_moment_μB_per_formula_unit": 0.0, "site_moments_μB": {"U": [0.88, -0.88]}, "with_spin_orbit": {"sizes_of_spin_moments_μB": {"U": 0.78}}, "without_it_on_the_same_k_points": {"sizes_of_spin_moments_μB": {"U": 0.88}}, "list_of_orders": [{"order": "the ground state's order (spins opposed in all of the U–U pairs at 3.99 Å, all at 5.46 Å and none at 7.56 Å)", "energy_meV_per_magnetic_atom": -12.9}, {"order": "spins opposed in all of the U–U pairs at 3.99 Å, all at 5.46 Å and all at 7.56 Å", "energy_meV_per_magnetic_atom": -12.8}, {"order": "spins opposed in all of the U–U pairs at 3.99 Å, none at 5.46 Å and none at 7.56 Å", "energy_meV_per_magnetic_atom": -12.6}, {"order": "spins opposed in all of the U–U pairs at 3.99 Å, none at 5.46 Å and all at 7.56 Å", "energy_meV_per_magnetic_atom": -12.6}, {"order": "parallel spins", "energy_meV_per_magnetic_atom": 0}]}, "structure": {"cell": {"a": 3.989, "b": 5.463, "c": 7.564}, "sites": [["La", "1a", 0, 0, 0], ["Ce", "2t", 0.5, 0.5, 0.252], ["U", "1c", 0, 0, 0.5], ["O", "2o", 0.5, 0.2649, 0], ["O", "2p", 0.5, 0.2388, 0.5], ["O", "4u", 0, 0.2504, 0.2734]], "relaxed_in": "r²SCAN+U (U = 1 eV on Ce and 1 eV on uranium)", "starting_structure": "a calculated one from the Alexandria database"}, "ground_state": {"method": "r²SCAN+U", "program": "dft", "energy_above_hull_meV_per_atom": 22}, "notes_on_the_results": {"notes": ["By their coarse meshes of k-points, the list's energies can be several meV off.", "Spins are opposed in all of the U–U pairs at 3.99 Å and in all at 5.46 Å. The spins form alternating (110) layers, 3.2 Å apart.", "This is the lowest state found from nine collinear starts. The list's distances and energies, per U, are from rougher runs with fewer k-points, on the structure relaxed from parallel spins. With the full k-points, and relaxed only where that promised a gain, this state lies 12.8 meV per U below parallel spins. Relaxing this order promised next to no gain, so its structure is the one to which the parallel start relaxed. The list leaves out further states, from −0.3 up.", "The electrons with a U may settle in several states, and this is the lowest that a search found in this cell."]}}